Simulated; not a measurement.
{"formula": "YBO3", "space_group": "C2/c", "property": "Seebeck coefficient against doping and temperature", "of": {"carriers": "electrons"}, "method": {"name": "Boltzmann equation at a constant relaxation time, on r²SCAN's bands with spin–orbit coupling", "program": "The DFT code and BoltzTraP2 26.3.1", "known_error": "In our only tests with gaps over 1 eV in r²SCAN, on three oxides and TiCoSb, whose gaps reach 2.2 eV, it fell short of all 14 measured coefficients, typically by a third. Our checks add no k-points between the lines that a note describes, so a value can occasionally be off by several times what they show, above all where many bands cross near an edge, as in a supercell."}, "notes": ["Each mass is that of one parabolic band with as many electrons and the same conductivity or Seebeck coefficient.", "The values without an axis are for grains of all orientations side by side. In so low a symmetry the axes are the conductivity's principal ones, which are found anew at each doping and temperature.", "While one sign of carrier conducts, the coefficient depends on how the relaxation time changes with energy, and not on its length. The second set of values has scattering in proportion to the density of states, which in doped crystals missed measurements by more, nearly always falling short, and sometimes had the wrong sign.", "Doping only moves the Fermi level in the static crystal's bands, which is crude at 10²¹ per cm³. Phonon drag and polarons are left out, and whether the crystal can be so doped or so heated isn't calculated.", "The remaining notes are on the crystal's structure and ground state.", "The gap in r²SCAN is typically 20 to 30% too narrow, by our tests."], "caution": "Some of these results are doubtful; see the notes after them.", "values": {"net_doping_per_cm3": [1e+18, 1e+19, 1e+20, 1e+21], "seebeck_coefficient_microvolt_per_K": {"300 K": [-645, -447, -257, -92], "600 K": [-738, -540, -343, -158], "900 K": [-787, -589, -391, -200]}, "seebeck_coefficient_with_scattering_by_density_of_states_microvolt_per_K": {"300 K": [-550, -354, -173, -53], "600 K": [-666, -468, -274, -104], "900 K": [-727, -529, -332, -148]}, "seebeck_coefficient_by_axis_microvolt_per_K": {"best conducting": {"300 K": [-646, -449, -258, -91], "600 K": [-737, -538, -342, -156], "900 K": [-786, -588, -390, -199]}, "second": {"300 K": [-631, -433, -245, -90], "600 K": [-733, -535, -338, -157], "900 K": [-784, -586, -388, -198]}, "third": {"300 K": [-665, -467, -273, -98], "600 K": [-748, -550, -353, -164], "900 K": [-793, -595, -397, -203]}}, "conductivity_over_relaxation_time_1e18_per_ohm_m_s": {"300 K": [0.016, 0.16, 1.6, 13], "600 K": [0.013, 0.13, 1.2, 11], "900 K": [0.01, 0.1, 1.0, 9.2]}, "conductivity_over_relaxation_time_by_axis_1e18_per_ohm_m_s": {"best conducting": {"300 K": [0.022, 0.22, 2.2, 18], "600 K": [0.017, 0.17, 1.7, 15], "900 K": [0.014, 0.14, 1.4, 13]}, "second": {"300 K": [0.016, 0.16, 1.6, 12], "600 K": [0.012, 0.12, 1.2, 10], "900 K": [0.0096, 0.096, 0.94, 8.6]}, "third": {"300 K": [0.0094, 0.094, 0.96, 8.9], "600 K": [0.0084, 0.084, 0.83, 7.6], "900 K": [0.0071, 0.071, 0.7, 6.5]}}, "fermi_level_above_the_conduction_band_bottom_eV": {"300 K": [-0.12, -0.06, 0.01, 0.1], "600 K": [-0.31, -0.19, -0.07, 0.07], "900 K": [-0.53, -0.35, -0.17, 0.03]}, "conductivity_mass_in_electron_masses": {"300 K": [1.8, 1.8, 1.8, 2.2], "600 K": [2.2, 2.2, 2.3, 2.6], "900 K": [2.8, 2.8, 2.8, 3.1]}, "seebeck_mass_in_electron_masses": {"300 K": [3.2, 3.2, 3.3, 3.3], "600 K": [3.3, 3.3, 3.3, 3.3], "900 K": [3.2, 3.2, 3.2, 3.2]}, "highest_power_factor_over_relaxation_time_1e10_W_per_m_K2_s": {"300 K": 14, "600 K": 27, "900 K": 37}, "doping_at_that_power_factor_per_cm3": {"300 K": 4e+20, "600 K": 9e+20, "900 K": 1e+21}, "seebeck_coefficient_at_that_power_factor_microvolt_per_K": {"300 K": -154, "600 K": -167, "900 K": -200}, "gap_of_these_bands_eV": 5.98}, "structure": {"cell": {"a": 11.325, "b": 6.55, "c": 9.562, "beta": 112.83}, "sites": [["Y", "4c", 0.25, 0.25, 0], ["Y", "8f", 0.0856, 0.2438, 0.4993], ["B", "4e", 0, 0.8235, 0.25], ["B", "8f", 0.1197, 0.4626, 0.2468], ["O", "4e", 0, 0.3662, 0.25], ["O", "8f", 0.0482, 0.0667, 0.8915], ["O", "8f", 0.1078, 0.309, 0.748], ["O", "8f", 0.1256, 0.4083, 0.1029], ["O", "8f", 0.2222, 0.4075, 0.388]], "relaxed_in": "r²SCAN", "starting_structure": "a calculated one from the Open Quantum Materials Database"}, "ground_state": {"method": "r²SCAN", "program": "dft", "energy_above_hull_meV_per_atom": 0, "magnetic_order": "none"}, "notes_on_the_results": {"notes": ["The bands have a gap of 5.98 eV, against a gap of 5.98 eV without spin–orbit coupling.", "Within 0.3 eV of their bottom, the conduction bands have minima at the zone-boundary point k = (1, 0, 0) (one valley), at the zone-boundary point k = (0.5, 0.5, −0.5) (2 valleys, 0.03 eV higher), at a point near k = (0.13, 0.68, −0.21) (4 valleys, 0.18 eV higher) and at a point near k = (0.97, 0.25, −0.33) (4 valleys, 0.28 eV higher). Here k is in the reciprocal axes of the conventional cell. Valleys with a barrier of under 15 meV between them count as one. Where two bands cross, the interpolation can make the crossing look like a valley.", "The sums count the calculated bands' states within 1.2 eV of the band edges, with BoltzTraP2's limit on the Fermi function's argument (fd._FD_XMAX) set to 60. For the second set, our script finds the mean squared velocity at each energy in bins of 0.005 meV, on up to eight randomly shifted k-meshes.", "BoltzTraP2 interpolated the bands from 760 k-points that symmetry leaves distinct, and misses further points near the edges by about 1 meV. The crystal's lattice planes lie up to 8.8 Å apart, so each k-point near a band edge was put on a line of 16 across the zone, at right angles to those planes. As a check, the sums were repeated with lines of half as many, and with a Fourier series that is smoother from one line to the next, each time with other random shifts. That changes the given tables of Seebeck coefficients and conductivities by 3% or less, with a coefficient's size taken as at least 86 μV/K and at most 500.", "The highest power factor is sought among the dopings of 10¹⁷ to 10²¹ per cm³ that give the coefficient the carriers' own sign, and leave the Fermi level within 0.5 eV of the gap. At 900 K it is still rising at one of those limits."]}, "run_times": {"this_property": ["r²SCAN+SOC single point with band energies, 4 runs (30 atoms, 30 k-points): from 35 s (bands at 46 k-points) to 82 s (bands at 120 k-points) on 16 vCPUs, summing to 3.5 min.", "r²SCAN+SOC single point with band energies, 3 runs (30 atoms, 30 k-points): from 92 s (bands at 164 k-points) to 2.0 min (bands at 165 k-points) on 16 vCPUs (Intel Xeon), summing to 5.2 min.", "BoltzTraP2, band interpolation and Boltzmann transport, 3 runs (30 atoms, 27 bands): from 60 s to 65 s (both of those: 760 irreducible k-points) on 4 vCPUs (Intel Xeon), summing to 3.1 min.", "BoltzTraP2, band interpolation and search for valleys (30 atoms, 27 bands, 273 irreducible k-points): 3 s on 4 vCPUs (AMD EPYC).", "Together these used 2.5 vCPU-hours."]}}